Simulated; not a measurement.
{"step": "Rh(C2H4)2(Cp)* → Rh(C2H4)2* + (Cp)*", "covered_by": "H*, 20 in the cell, or 11.2 a nm²", "abbreviations": {"Cp": "cyclopentadienyl, C5H5"}, "face": "Rh(211)", "about": "Part of a network of reactions for the thermal atomic layer deposition of Rh on itself. The slab was cut from the crystal at rev-vdW-DF2's lattice (a = 3.811 Å), and is 8.4 Å thick, with its lowest 50% of atoms held. It has (111) terraces three atoms wide, between (100) steps. In rev-vdW-DF2's tests of this slab with Cl, CO and an adatom, a finer k-mesh than the energies' moved an energy of adsorption by up to 0.02 eV (1.3%), a wider cell (where the site was the same) by 0.006 eV (0.4%), and more held layers by 0.03 eV (1.7%), where the percentages are of those energies' mean size. The clean slab has no moment in rev-vdW-DF2, but r²SCAN+rVV10 has a magnetic state that is 2 meV an atom lower, which isn't used.", "method": "Plane-wave PAW DFT in our DFT code. rev-vdW-DF2 made the structures and vibrations, from starts that learned potentials proposed, and r²SCAN+rVV10, optB88-vdW and RPBE are single points on those structures. optB88-vdW is close kin to rev-vdW-DF2, so their agreement shows little. RPBE has no dispersion, so it binds large fragments too weakly, to the slab and to each other. A star marks what is adsorbed. Energies are electronic, with no zero-point energy unless they say so. PET-MAD ran with D3 dispersion. The slab is Rh120, with its lowest 60 atoms held, in a cell of 1.78 nm² by 25 Å, with a dipole correction. Its k-mesh is 2×2 shifted for structures and 2×2 shifted for energies, which are extrapolated from a Gaussian smearing of 0.2 eV. Each energy had a search for lower electronic states. rev-vdW-DF2's also tested for a magnet, and the other methods have spin only where it found one. In a bond or a structure the slab's atoms are marked (s) and the layer's (l), and z is from the slab's highest atom under the layer alone. Atoms count as bonded within 1.22 times the sum of their covalent radii plus 0.1 Å, and hollows of different stacking aren't told apart. Wavenumbers are with the slab held still, so by the reduced mass the stretch of a bond to one of its atoms is too low, by up to about half where that atom is much the lighter. The layer is held still too, so the stretch of a heavy atom's bond to one of its light atoms can be several times too low. The layer's copies are spectators, and whatever the equation names is added to them. Every structure has that same count, which stay whole on the slab but are arranged anew, and its energy is taken against the layer alone, as its own search arranged it, which needn't be the lowest way. What is added can squeeze the spectators into the rest of a small cell, which can cost more than on a wide face at this coverage. Only a metal atom that is added, bare or in a complex, may bond to spectators, and not if one of its ligands is their like. Any other bond to one counts as another species, and so as another step. Whether such a layer would form, or last at a process's temperature, isn't tested here. Each reactant and product is at its lowest found, in a cell of its own with the whole layer. But Rh(C2H4)2(Cp)* was sought by landing the free molecule, so a lower form may lie behind a barrier. A path may pass through such a form, and the values still count from the given one.", "the_layer_alone_in_rev-vdW-DF2": {"copies_by_their_bonds": {"H to 2 Rh": 10, "H to 3 Rh": 10}}, "search": "The learned potential PET-MAD began 32 scans, tried tops in 64 further arrangements of the spectators, and refined the lowest. DFT tried 3 of its lowest paths, and a lower one may exist. Moves between sites, of the spectators too, are taken to be faster than the step.", "known_errors": ["Against 15 barriers of small molecules on Ru, Rh, Ir and NiAl, derived from measurements (three are those of functionals that match molecular beams, one of them RPBE), the mean absolute error was 0.41 eV (46% of the mean size) in rev-vdW-DF2, 0.50 (55%) in r²SCAN+rVV10, 0.35 (39%) in optB88-vdW and 0.16 (18%) in RPBE. On average rev-vdW-DF2 put the 7 from the gas 0.56 eV (77%) too low, the 5 splittings on the surface 0.29 eV (31%) too low and the 3 recombinations 0.28 eV (22%) too high. In rev-vdW-DF2, 29 differences between them of over 0.2 eV (0.87 on average) were 58% off, and 86% had the right sign. So rev-vdW-DF2 missed our pass mark (0.2 eV and 25%, with differences under 50% off and 85% right in sign). RPBE met it. Trends between faces are barely tested. No measured case had a halogen, a precursor or a large ligand, or was on Mo or a silicide.", "In all 26 whole reactions that were checked against tabulated enthalpies (of metal halides, carbonyls and RuO₄), all four methods put the way from the gaseous precursor to the film too far uphill, by a mean 1.6 to 1.9 eV a molecule (47% to 57% of the mean size). Their spread doesn't show this error, and how it's shared among the steps is unknown.", "That check is of clean faces. Among spectators only two values were checked, water's binding among O on Ru and CO's barrier to burning among O on Rh (with 0.44 of a layer, against the measured 0.5), and the mean absolute error was 0.18 eV (20% of the mean size) in rev-vdW-DF2, 0.33 (37%) in r²SCAN+rVV10, 0.18 (21%) in optB88-vdW and 0.27 (30%) in RPBE. These are too few for a pass.", "A lower arrangement may exist. A fragment that is no step's reactant has seldom had such a start.", "Of 161 random states and tops on covered faces, a search twice as long from another seed found one lower by over 0.1 eV for 29 (18%), by 1.12 eV at most, and only a higher one for 25. It found one for 1 of the 2 that had none.", "In 14 random cases with no spin in the narrower cells, VASP's r²SCAN+rVV10 gave the saddles' heights over their two ends within 0.008 eV of this program's on average (1.0% of their mean size), and 0.04 eV at worst."], "outcome": "On the lowest proposed path DFT found no saddle, and its start relaxed straight to the products. The top is no stationary point: DFT relaxed it with its reacting coordinates held where PET-MAD's path was highest, and with springs on any other bond within the adsorbate that was about to part. Its distances from the slab were held too, as a first relaxation slid away from that point or was otherwise unsound.", "entrance": "PET-MAD pressed the molecule through the layer onto the slab and lifted it off in several ways, and DFT relaxed only the highest point of the lowest one or two, with the height of its centre held and springs that keep its bonds from stretching far, which can raise it. A point whose layer then moved by over 0.8 Å is passed over, so the easiest way in may be lower. It lay 3.5 Å from the slab, and at -0.44 eV against the free molecule in rev-vdW-DF2. So no clear barrier over the gas was seen, but the potential may hide one further in.", "rates": {"about": "By transition-state theory, at kT/h over the highest in free energy of the top and the two sides, with no tunnelling, diffusion or count of equivalent paths. Where two fragments meet, a constant is per site, and is to be multiplied by both coverages. The adsorbate's atoms vibrate harmonically on a rigid slab, with imaginary modes and those under 50 cm⁻¹ raised to that, which understates the entropy of what is loosely bound. They leave out the layer's own vibrations and the entropy of its arrangements. The products apart have no energy here, so no rise to them is counted.", "°C": [200, 300, 400]}, "in_rev-vdW-DF2": {"apart": {"Rh(C2H4)2(Cp)*": "Rh to 5 Rh; C to 1 Rh (×6)"}, "along_the_path": {"top": {"eV_against_the_top_on_the_structures_mesh": 0.0, "parting_Rh1–C14_Å": 2.29, "bonded": "Rh to 5 Rh; C to 1 Rh (×6)"}, "after": {"eV_against_the_top_on_the_structures_mesh": -0.76, "parting_Rh1–C14_Å": 3.22, "bonded": "Rh to 5 Rh; C to 1 Rh (×7)"}}, "at_the_top": {"bonds_to_the_slab_Å": {"Rh1–Rh(s)": [2.63, 2.64, 2.67, 2.71, 2.81], "C2–Rh(s)": [2.09], "C8–Rh(s)": [2.1], "C16–Rh(s)": [2.24], "C18–Rh(s)": [2.19], "C20–Rh(s)": [2.14], "C22–Rh(s)": [2.13]}, "own_bonds_Å": {"Rh1–C5": 2.26, "C2–C5": 1.45, "Rh1–C11": 2.13, "C8–C11": 1.48, "Rh1–C14": 2.29, "C14–C16": 1.46, "C16–C18": 1.44, "C18–C20": 1.46, "C14–C22": 1.47, "C20–C22": 1.49}, "bader_charge_e": -0.25, "bader_charges_e": {"Rh1": 0.23, "C2": -0.11, "C5": -0.12, "C8": -0.11, "C11": -0.1, "C14": -0.12, "C16": -0.07, "C18": -0.09, "C20": -0.08, "C22": -0.09}, "work_function_eV": {"the_layer_alone": 5.7, "with_it": 4.68}, "wavenumbers_cm-1": "68i 64 78 85 123 127 133 137 147 160 192 202 253 321 327 365 385 433 466 472 519 562 574 626 660 707 741 773 782 811 867 875 886 906 914 928 940 966 967 972 994 1024 1028 1047 1083 1176 1178 1190 1232 1247 1311 1331 1350 1376 1385 1418 2822 2855 2905 2911 2928 2958 2978 3001 3029 3033 3060 3094 3113", "to_the_nearest_spectators_Å": ["H23–H(l) 2.06", "H12–H(l) 2.15", "H9–H(l) 2.47"]}}, "notes": ["On the clean face's lowest proposed path DFT found no saddle, as it only falls towards the products, so there is no top to compare.", "In RPBE the reactant lies above the free molecule at this structure, so barriers and rates from that state mean little there."], "doubts": ["Some of these results are doubtful; see the notes after them."], "notes_on_the_results": {"doubts": ["Rh(C2H4)2(Cp)* has a ring that lies on the surface, and holds its Rh by only one carbon, so it's well on the way to splitting.", "In rev-vdW-DF2 2 of 7 starts of Rh(C2H4)2(Cp)* didn't stay as they were. The lowest of those became Rh(C2H4)2* + (Cp)*, 0.72 eV below the given state, which may be short-lived.", "Rh(C2H4)2(Cp)* on the clean face has a ring that lies on the slab, and holds its Rh by only one carbon, so it's well on the way to splitting.", "In rev-vdW-DF2 3 of 4 starts of Rh(C2H4)2(Cp)* on the clean face didn't stay as they were. The lowest of those became Rh(C2H4)* + (Cp)* + C2H4*, 1.59 eV below the given state, which may be short-lived."]}, "run_times": ["a search for a fragment's layers with the learned potential PET-MAD (162 atoms): 3,652 s on 16 vCPUs (AMD EPYC).", "anneals by molecular dynamics, and relaxations with a learned potential, and not DFT (140 atoms): 106 s on one shared H100.", "relaxations with a learned potential, and not DFT (140 atoms): 1 s on one shared H100.", "rev-vdW-DF2 relaxation of a slab in our DFT code, 4 runs (140 atoms): 114 to 231 s each on 16 vCPUs (AMD EPYC).", "rev-vdW-DF2 single point on a slab in our DFT code, with a search for lower electronic states, 4 runs (140 to 163 atoms): 67 to 1,032 s each on 16 vCPUs (AMD EPYC, Intel Xeon).", "a search for a fragment's poses with the learned potential PET-MAD (143 atoms): 2,230 s on 16 vCPUs (AMD EPYC).", "a search for a step's saddles with the learned potential PET-MAD, 2 runs (143 to 163 atoms): 1,843 to 4,091 s each on 16 vCPUs (AMD EPYC, Intel Xeon).", "a search for a fragment's poses among spectators with the learned potential PET-MAD (163 atoms): 2,086 s on 16 vCPUs (Intel Xeon).", "rev-vdW-DF2 search for a saddle and its ends in our DFT code, with the learned potential PET-MAD choosing the steps, 2 runs (163 atoms): 4,191 to 5,368 s each on 16 vCPUs (AMD EPYC).", "r²SCAN+rVV10 single point on a slab in our DFT code, with a search for lower electronic states, 2 runs (140 to 163 atoms): 243 to 535 s each on 16 vCPUs (AMD EPYC, Intel Xeon).", "optB88-vdW single point on a slab in our DFT code, with a search for lower electronic states, 2 runs (140 to 163 atoms): 122 to 161 s each on 16 vCPUs (Intel Xeon).", "RPBE single point on a slab in our DFT code, with a search for lower electronic states, 2 runs (140 to 163 atoms): 112 to 113 s each on 16 vCPUs (AMD EPYC, Intel Xeon).", "rev-vdW-DF2 relaxation of a held top in our DFT code, with the learned potential PET-MAD choosing the steps, 2 runs (163 atoms): 155 to 810 s each on 16 vCPUs (AMD EPYC, Intel Xeon).", "rev-vdW-DF2 force constants of an adsorbate by finite differences in our DFT code, 4 runs (163 atoms): 2,434 to 6,158 s each on 16 vCPUs (Intel Xeon)."]}